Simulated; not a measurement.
{"formula": "V5Ni", "space_group": "Cmmm", "property": "relaxed structure and formation energy", "method": {"name": "r²SCAN", "program": "dft", "known_error": "On magnetic metals in our tests, it missed measured formation enthalpies by 0.08 eV per atom and volumes by 2% on average. Its competing phases and elements may have used any of our builds. Put on one zero, their energies agreed within 0.13 meV per atom in nine of ten, but about one magnetic run in fifty ended in another state."}, "notes": ["A learned potential took the relaxation's first steps, and DFT finished it. No distortion of lower symmetry was looked for, except any that an order of spins or orbitals brings, so the crystal may be unstable against one.", "The hull is built from a list of measured and predicted phases of these elements, in the same method. Most of those were relaxed by a learned potential and then loosely by DFT, which in a few left the potential's cell as it was.", "In our tests the cohesive energies of 22 transition metals missed by 0.4 eV per atom on average, and a compound carries its elements' errors in proportion.", "The states at the Fermi level are averaged over about 0.1 eV.", "A label such as V1 counts that element's sites, in the structure's order.", "The formation energy is relative to bcc V and ferromagnetic fcc Ni.", "Our list of phases has no other structure of this formula, so none was compared.", "r²SCAN can give a metal moments that are too large, or that the real one lacks, and can choose the wrong order."], "values": {"formation_energy_eV_per_atom": -0.067, "energy_above_hull_meV_per_atom": 47, "cohesive_energy_eV_per_atom": 4.74, "band_gap_eV": 0.0, "states_at_fermi_level_per_eV_per_atom": 1.05, "unenhanced_sommerfeld_coefficient_mJ_per_K2_per_mol_of_atoms": 2.47, "density_g_per_cm3": 6.81, "volume_Å3_per_atom": 12.75, "magnetic_order": "ferrimagnetic", "kind_of_order_is_decided_in_this_method": true, "net_moment_μB_per_formula_unit": 0.18, "dimensions_of_bonding": 3, "is_polar": false, "nearest_neighbours_Å": {"V–V": 2.5, "V–Ni": 2.53}, "neighbours": {"V1": "10 V (4 at 2.50, 4 at 2.93 and 2 at 2.99 Å) and 4 Ni at 2.58 Å", "V2": "12 V (6 at 2.53 to 2.58 and 6 at 2.90 to 2.99 Å) and 2 Ni at 2.53 Å", "V3": "12 V (8 at 2.50 to 2.58 and 4 at 2.96 to 2.99 Å) and 2 Ni at 2.90 Å", "Ni": "12 V (4 at 2.53, 4 at 2.58 and 4 at 2.90 Å) and 2 Ni at 2.99 Å"}, "lowest_mixture_of_other_formulas": [{"formula": "V3Ni", "space_group": "Pm-3n", "share_of_atoms": 0.667, "formation_energy_eV_per_atom": -0.17, "structure_is_from": "the Materials Project"}, {"formula": "V", "share_of_atoms": 0.333}], "energy_above_that_mixture_meV_per_atom": 47}, "structure": {"cell": {"a": 4.209, "b": 12.167, "c": 2.986}, "sites": [["V", "2a", 0, 0, 0], ["V", "4i", 0, 0.3322, 0], ["V", "4j", 0, 0.1644, 0.5], ["Ni", "2c", 0.5, 0, 0.5]], "relaxed_in": "r²SCAN", "before_relaxation": {"source": "a calculated one from the Alexandria database", "space_group": "Cmmm", "cell": {"a": 4.228, "b": 12.187, "c": 3.012}, "sites": [["V", "2a", 0, 0, 0], ["V", "4i", 0, 0.3312, 0], ["V", "4j", 0, 0.1633, 0.5], ["Ni", "2c", 0.5, 0, 0.5]]}}, "notes_on_the_results": {"notes": ["The relaxed crystal is itself among the listed phases, one from Alexandria."]}, "run_times": {"relaxation_and_ground_state": ["The learned potential PET-OMat, first guess at the structure, which DFT may not use (6 atoms): 11 s on 4 vCPUs (AMD EPYC).", "r²SCAN single point, 38 runs: from 6 s (6 atoms, 384 k-points, light settings) to 44 s (12 atoms, 192 k-points, spin-polarised, light settings) on 4 vCPUs, summing to 13 min.", "r²SCAN single point, 6 runs (12 atoms, spin-polarised): from 11 s to 35 s (both of those: 192 k-points, light settings) on 16 vCPUs, summing to 1.9 min.", "r²SCAN relaxation, 2 runs (spin-polarised, 7 steps): 17 s (6 atoms, 486 k-points) and 36 s (12 atoms, 528 k-points) on 16 vCPUs.", "r²SCAN relaxation (6 atoms, 486 k-points, 7 steps): 20 s on 4 vCPUs (AMD EPYC).", "r²SCAN single point with band energies (6 atoms, 1,056 k-points, bands at 432 k-points, spin-polarised): 15 s on 16 vCPUs (AMD EPYC).", "Together these used 1.7 vCPU-hours."]}}